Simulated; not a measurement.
{"formula": "Gd(IO3)3", "space_group": "P2_1/c", "property": "orbital make-up of the electronic states", "method": {"name": "r²SCAN, with Löwdin's projections of the states", "program": "our DFT code", "known_error": "In our tests on 61 crystals, our DFT code and VASP agreed within 0.05 eV on a centre and 1 point on a share nine times in ten, but another choice of orbitals often changes a share by 10 to 60% of itself, and typically moves a centre by 0.1 eV, or by 0.3 for an early metal's d and 0.7 for a metal's p."}, "notes": ["Our DFT code projects the states on free atoms' orbitals, made orthogonal by Löwdin's method, and our own script averages over energy, so counts and shares are approximate.", "A shell's centre is the mean energy of the middle 80% of its filled states, over all its element's atoms, and its marks are the means around their 10% and 90% points. Its count includes its share of the bonds, so a formally empty shell has one too.", "What a shell has below the lowest energy that is counted, as in the 2s bands of N, O and F, is left out, so its count can be short.", "r²SCAN puts Gd's filled 4f states about 3 eV too high, and its empty ones too low.", "Energies are from the valence-band top, and states are counted down to −12 eV. A shell may have gaps between its marks, so its centre is a mean and needn't be a level. Weight in a distant band can pull a mark far out, and the centre too.", "The shares of the highest filled and the lowest empty state are means over any states that are degenerate with them. Those within 0.3 eV can differ, since a flatter band nearby can outweigh that state.", "The rest of the states lies in shells that aren't named, such as most elements' outer s, or in no orbital, as between the atoms. Most metals' empty p shells aren't projected on, so their neighbours' counts and shares take in part of that weight.", "The d shell of Gd is wide enough to take in part of the neighbours' states, so its weight in the filled states can be too high.", "These states are calculated without spin–orbit coupling, which would split Gd 4f and I 5p.", "The remaining notes are on the crystal's structure and ground state.", "The gap in r²SCAN is typically 20 to 30% too narrow, by our tests.", "r²SCAN can choose the wrong magnetic order, or give one to a crystal that really has none."], "caution": "The crystal's structure or ground state is in some doubt; see the notes after the results.", "structure": {"cell": {"a": 7.159, "b": 8.58, "c": 13.452, "beta": 99.55}, "sites": [["Gd", "4e", 0.1724, 0.2432, 0.1447], ["I", "4e", 0.167, 0.7058, 0.1114], ["I", "4e", 0.2684, 0.0225, 0.89], ["I", "4e", 0.3293, 0.5437, 0.8573], ["O", "4e", 0.0218, 0.5251, 0.3879], ["O", "4e", 0.0298, 0.1684, 0.4884], ["O", "4e", 0.1495, 0.6932, 0.8243], ["O", "4e", 0.1548, 0.5269, 0.182], ["O", "4e", 0.2291, 0.2093, 0.825], ["O", "4e", 0.3215, 0.08, 0.0204], ["O", "4e", 0.3387, 0.0297, 0.2318], ["O", "4e", 0.3637, 0.6641, 0.047], ["O", "4e", 0.4711, 0.1717, 0.6363]], "relaxed_in": "r²SCAN", "starting_structure": "a measured one from the Crystallography Open Database"}, "values": {"filled_shells": {"Gd 5d": {"electrons_per_atom": 1.1, "centre_eV": -3.26, "lower_mark_eV": -6.8, "upper_mark_eV": -1.0}, "Gd 4f": {"electrons_per_atom": 7.1, "centre_eV": -2.32, "lower_mark_eV": -2.6, "upper_mark_eV": -1.8}, "I 5p": {"electrons_per_atom": 2.2, "centre_eV": -4.88, "lower_mark_eV": -6.7, "upper_mark_eV": -2.3}, "O 2p": {"electrons_per_atom": 4.9, "centre_eV": -2.12, "lower_mark_eV": -5.3, "upper_mark_eV": -0.5}}, "shares_within_0.3_eV_of_the_valence_band_top_percent": {"O 2p": 86, "I 5p": 4, "Gd 4f": 1, "the rest": 8}, "shares_within_0.3_eV_of_the_conduction_band_bottom_percent": {"I 5p": 51, "O 2p": 26, "Gd 5d": 4, "Gd 4f": 3, "the rest": 15}, "shares_of_the_highest_filled_state_percent": {"O 2p": 78, "I 5p": 7, "Gd 4f": 2, "Gd 5d": 1, "the rest": 12}, "shares_of_the_lowest_empty_state_percent": {"I 5p": 53, "O 2p": 24, "Gd 5d": 6, "the rest": 17}, "other_spins_edge_below_the_valence_band_top_eV": 0.07, "other_spins_edge_above_the_conduction_band_bottom_eV": 0.02, "top_and_bottom_have_opposite_spins": false}, "ground_state": {"method": "r²SCAN", "program": "our DFT code", "energy_above_hull_meV_per_atom": 5, "magnetic_order": "ferromagnetic", "kind_of_order_is_decided_in_this_method": false}, "notes_on_the_results": {"notes": ["The remaining notes are on the crystal's structure and ground state.", "The crystal lies 5 meV per atom above another structure of this formula, one from the Materials Project in space group P2_1/c too but with its atoms arranged differently.", "The magnetic order is undecided, since the lowest states are too close to rank with confidence."]}, "run_times": {"this_property": ["Our DFT code, r²SCAN single point with density of states (52 atoms, 36 k-points, 280-point k-mesh for the density of states, spin-polarised): 9.8 min on 16 vCPUs (AMD EPYC)."]}}